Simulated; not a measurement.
{"formula": "BaBiO(BO3)", "space_group": "Pnma", "property": "barrier to an ion's migration", "of": {"ion": "Ba", "charge": 2, "mechanism": "interstitial", "path": "the easiest"}, "method": {"name": "HSE06 in a supercell, on paths from nudged elastic bands in the learned potential PET-OMat", "program": "The DFT code, with UPET 0.3.1 and ASE 3.30 for the paths", "known_error": "In our tests on 21 barriers of charged defects in insulators, nearly all of them vacancies, HSE06 missed the measured one by 0.16 eV on average and was too low in 17, where r²SCAN missed by 0.13 eV."}, "notes": ["The barrier is the least energy, above the lowest form of one isolated interstitial, at which the hops that were found join into an endless path. The energy to make the interstitial, its binding to other defects, and zero-point motion are left out.", "The potential's own figures, the hops' lengths and the size corrections come from structures that the learned potential PET-OMat relaxed and DFT didn't. The potential was trained on PBE, and has no notion of charge.", "Each energy has its own size correction, for the strain between the defect and its periodic copies, which the potential finds in a cell of 224 atoms. By a sum over point charges, the charge's interaction with its copies makes the barrier too low by about 0.7 eV divided by the static permittivity, which wasn't calculated.", "HSE06 samples the supercell's whole zone with one special k-point.", "Within one search, any second potential only recalculates the energies, with no atom moved, and its figures aren't given here.", "The search follows a limited number of forms and hops, and can miss a lower path.", "Fixed settings of the search for hops, unless a run says otherwise: BFGS relaxes the defect's forms to 0.015 eV/Å or for 150 steps, whichever comes first. Each hop is first relaxed halfway along, in up to 5 of the roomiest ways past the atoms in between. Only hops that may bear on a barrier, and a few more, get a band, by one of those ways. Another way gets one only if its middle lies below that band's top, so a lower way can be missed. A band starts with 5 to 9 images between its ends, and has springs of 1 eV/Å² and the improved tangent. FIRE moves it to 0.3 eV/Å or for 25 steps, and then, with its top image climbing and looser limits for the others, to 0.04 eV/Å or for 80 steps. A band that passes a resting place is split there. A top image that hasn't settled is then moved on its own, by BFGS. A hop is given up if its ends relax to other places, if over 0.12 eV/Å is left on its top image, or if an atom jumps over 2.2 Å between images. In a larger cell BFGS relaxes each form and saddle to 0.01 eV/Å or for 110 steps, with a saddle kept from moving along its unstable mode, or along its band if none is found. It counts as lost there if its fastest atom's distance to one of its 4 nearest neighbours changes by over 0.3 Å. Any band still running 120 minutes into the search is stopped, and so is any relaxation at 180 minutes.", "Fixed settings of the denser bands in PET-OMat: up to 12 hops that still have no saddle, and may decide the easiest path or the barrier that was asked for, get such bands from two starts, and keep the lower. Those have 7 to 35 images between their ends, whatever number the run has set, and springs of 5 eV/Å². FIRE moves them whole for up to 250 steps, and only then do their top images climb, by BFGS. They are given up 220 minutes into the search, and in this potential the search's other two limits on time are 180 minutes longer than usual.", "Fixed settings of DFT's correction of a hop: it takes up to 10 quasi-Newton steps, which start from the potential's force constants and move no atom over 0.2 Å. They end once the next is predicted to change the energy by under 0.02 eV, or 0.06 after the last that is allowed, and that change is added. A saddle whose first forces reach 0.15 eV/Å (rms) is also tested by a step off it, if any step is left. HSE06 takes its own such steps after the semilocal functional's, from that one's geometry and force constants wherever it has settled the cell.", "The values leave out spin–orbit coupling.", "The remaining notes are on the crystal's structure and ground state.", "With spin–orbit coupling a gap in r²SCAN is usually too narrow, so it needn't be nearer the real one than the gap without."], "structure": {"cell": {"a": 8.648, "b": 5.15, "c": 9.715}, "sites": [["Ba", "4c", 0.0069, 0.25, 0.184], ["Bi", "4c", 0.1936, 0.25, 0.562], ["B", "4c", 0.2987, 0.25, 0.9429], ["O", "4c", 0.311, 0.25, 0.0853], ["O", "4c", 0.4241, 0.25, 0.5839], ["O", "8d", 0.2066, 0.5141, 0.3771]], "relaxed_in": "r²SCAN", "starting_structure": "a calculated one from the Materials Project"}, "values": {"barrier_eV": 0.2, "path_crosses_the_crystal": "along b", "hops_calculated_in_DFT": [{"between": "form C and form B", "length_Å": 1.52, "saddle_above_the_lowest_form_eV": 0.1}, {"between": "form C and form A", "length_Å": 1.79, "saddle_above_the_lowest_form_eV": 0.19}, {"between": "form B and form B", "atoms_move_by_Å": [2.12, 1.53, 1.52], "saddle_above_the_lowest_form_eV": 0.2}, {"between": "form C and form A", "length_Å": 1.11, "saddle_above_the_lowest_form_eV": 0.21}], "energy_above_the_lowest_form_eV": {"form C": 0.0, "form B": 0.1, "form A": 0.15}, "neighbours_of_the_ion_that_moves_farthest": {"at_the_limiting_saddle": "3 O at 2.31 to 2.55 Å and 2 B at 2.77 to 3.19 Å", "nearest_other_atom_there": "Bi at 2.93 Å", "nearest_O_there_had_they_not_moved": "2.10 to 2.29 Å"}, "size_correction_in_the_barrier_eV": 0.03, "by_the_learned_potential_alone": {"barrier_eV": 0.21, "energies_along_the_limiting_hop_without_size_correction_eV": [0.03, 0.08, 0.16, 0.22, 0.1, 0.07, 0.03], "limiting_hop_bows_by_Å": 0.9}}, "ground_state": {"method": "r²SCAN", "program": "dft", "energy_above_hull_meV_per_atom": 0, "magnetic_order": "none"}, "notes_on_the_results": {"notes": ["The supercell has 56 atoms and repeats every 10.1 Å, with the crystal's lattice held. The interstitial is made by adding Ba²⁺, against a uniform background charge, so no polaron goes with it. The lattice is r²SCAN's, and HSE06's own could give another barrier. PET-MAD was tried first, but didn't reach the saddle of a hop that might decide the barrier. The potential has no notion of charge, so its own energies may be those of another charge.", "As the potential relaxes it, without DFT, the interstitial can rest in several forms. Form A is at (0.16, 0.13, 0.82), with 4 O at 2.41 to 2.72 Å and 1 B at 2.65 Å (1 atom of O has moved 1.2 Å). Form B, which is 0.07 eV higher, is a pair of Ba atoms 3.03 Å apart, in place of one on a site of Ba. Form C, which is 0.03 eV higher, is at (0.03, 0.09, 0.81), with 3 O at 2.33 to 2.70 Å, 3 more O at 2.73 to 3.05 Å, 2 B at 2.94 to 3.20 Å, 2 Bi at 3.18 to 3.64 Å and 2 Ba at 3.04 to 3.51 Å. Form D, which is 1.11 eV higher, is at (0.00, 0.00, 0.50), with 6 O at 2.55 to 2.75 Å and 2 B at 2.74 Å (2 atoms of Bi have moved up to 1.3 Å). Form E, which is 0.89 eV higher, is at (0.08, 0.25, 0.46), with 5 O at 2.53 to 2.73 Å, 3 B at 2.74 to 2.89 Å and 1 Bi at 3.00 Å (1 atom of Bi has moved 1.6 Å). Form F is 1.81 eV higher.", "The potential's figures are counted from its own lowest form, which it puts 0.03 eV below the one that is lowest in HSE06.", "For comparison, r²SCAN by the DFT code puts the limiting saddle 0.18 eV above the same form of the interstitial, with the same correction for the cell's size, where HSE06 has 0.20.", "On the interstitial as r²SCAN had relaxed it, HSE06 found forces of 0.24 eV/Å (rms), and took 1 step, which moved atoms by up to 0.09 Å. On the saddle as r²SCAN had relaxed it, HSE06 found forces of 0.23 eV/Å (rms), and took 1 step, which moved atoms by up to 0.06 Å.", "Of 43 candidate hops, the potential has a finished band for 25. The search dropped 10 of the 43 beforehand, for lying over about 5 eV halfway or for sliding to another resting place. With no correction for the cell's size, it has the limiting hop's top at 0.22 eV. The lowest hops that this calculation left to the potential are one from form A to form A, of 1.21 Å along b, with its top at 0.23 eV; one from form C to form C, of 1.62 Å along b, at 0.27 eV; one from form E to form D, of 1.50 Å, at 0.61 eV. Those with no finished band include one from form D to form F, of 3.85 Å, whose roughly relaxed middle lies at 0.30 eV (though its saddle is probably over 0.44).", "The remaining notes are on the crystal's structure and ground state.", "Without spin–orbit coupling, a wide gap in r²SCAN of an oxide of Bi is typically within about 10% of the measured edge of absorption."]}, "run_times": {"this_property": ["HSE06 single point, 22 runs: from 16 s (28 atoms, 12 k-points) to 49 s (57 atoms, 1 k-point, charged cell) on 16 vCPUs (AMD EPYC), summing to 11 min.", "r²SCAN single point, 19 runs: from 10 s (28 atoms, 12 k-points) to 19 s (57 atoms, 1 k-point, charged cell) on 4 vCPUs (AMD EPYC), summing to 4.9 min.", "The learned potential PET-MAD, relaxations and nudged elastic bands for an interstitial's hops, then single points of the smaller cell in PET-OMat (57 atoms, at least 15 paths, minima and saddles relaxed again with 225 atoms): 3.5 h on 16 vCPUs (AMD EPYC).", "The learned potential PET-OMat, relaxations and nudged elastic bands for an interstitial's hops, then single points of the smaller cell in PET-MAD (57 atoms, at least 25 paths, minima and saddles relaxed again with 225 atoms): 3.8 h on 16 vCPUs (AMD EPYC).", "The learned potential PET-OMat, finite-difference Hessian to precondition DFT's steps, 7 runs (57 atoms): 26 to 35 s each on 4 vCPUs, summing to 3.7 min.", "Together these used 120 vCPU-hours."]}}